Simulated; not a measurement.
{"formula": "Bi2Te2Se", "space_group": "R-3m", "property": "a calculation that gave no result", "of": {"calculation": "the electrons' response", "settings": {"functional": "hse06"}}, "method": {"name": "the electrons' response in HSE06, for the crystal as relaxed in r²SCAN+rVV10", "program": "dft"}, "notes": ["The remaining notes are on the crystal's structure and ground state.", "The ground state's two gaps alone don't show whether spin–orbit coupling has inverted the bands.", "Without spin–orbit coupling, the gap in r²SCAN+rVV10 of a compound of Pb, Bi or Po can be far wider than the real one, as it is in PbTe and Bi₂Te₃.", "With spin–orbit coupling a gap in r²SCAN+rVV10 is usually too narrow, unless the bands are inverted, so it needn't be nearer the real one than the gap without."], "structure": {"cell": {"a": 4.302, "c": 30.935}, "sites": [["Bi", "6c", 0, 0, 0.3931], ["Te", "6c", 0, 0, 0.2168], ["Se", "3a", 0, 0, 0]], "relaxed_in": "r²SCAN+rVV10", "starting_structure": "a calculated one from the Materials Project"}, "ground_state": {"method": "r²SCAN+rVV10", "program": "dft", "energy_above_hull_meV_per_atom": 0, "magnetic_order": "none"}, "notes_on_the_results": {"notes": ["It was stopped before it finished."]}, "run_times": {"this_calculation": ["HSE06 single point (5 atoms, 50 k-points): 13 s on 16 vCPUs (AMD EPYC).", "HSE06 DFPT permittivity and Born charges with their ground state (5 atoms, 50 k-points): 7.2 min on 16 vCPUs (AMD EPYC).", "HSE06 DFPT permittivity and Born charges with their ground state, unfinished (5 atoms, 256 k-points): 5.0 h on 16 vCPUs (AMD EPYC).", "Together these used 82 vCPU-hours."]}}